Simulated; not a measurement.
{"conductor": "Rh (fcc)", "boundary": "Σ39 (752)[-111] symmetric tilt boundary", "disorientation_deg": 32.2, "series": ["The resistance of grain boundaries in Rh (fcc): symmetric tilt about [-111]", "The resistance of the Σ39 (752)[-111] symmetric tilt boundary in cubic conductors"], "method": "Landauer transmission at zero bias between two semi-infinite perfect crystals, from plane-wave PAW DFT in our DFT code, in r²SCAN, PBEsol and LAK (the meta-GGA of Lebeda, Aschebrock and Kümmel), all on one structure. The junction's potential comes from a slab of 224 atoms, with about 15 Å or more of each crystal, k-points that span 38 Å or more, a Gaussian smearing of 0.1 eV and no search for lower electronic states. The program then solved that slab again with Fermi–Dirac occupations at 300 K, on k-points that it chose for an error of 1% in the resistance (50 inequivalent ones in r²SCAN, where the table of runs counts the first run's). Each crystal's potential comes from a bulk run of its own. The plane waves fade out smoothly around 450 eV in r²SCAN, 360 eV in PBEsol and 570 eV in LAK. The conductance per area, G, is averaged over the electrons' energies at 300 K, with the atoms at rest, and is summed over 253 inequivalent k-points in r²SCAN, which the program refined. With G₁ and G₂ the perfect crystals' ballistic conductances, the specific resistance is 1/G − (1/G₁ + 1/G₂)/2, a formula that takes the arriving electrons' directions to be randomised. 1 fΩ m² is 10⁻¹⁵ Ω m².", "structure_found_by": "The clean boundary is flat, ordered and at 0 K. 687 trials on interatomic potentials, ranked by the learned potential PET-MAD, proposed its forms. r²SCAN relaxed the best in a periodic bicrystal, whose boundaries are about 12 Å apart, and this is the lowest that ended soundly, or the simplest that ties with it. It was then set between two perfect crystals at r²SCAN's lattice, which were held at the offset of that bicrystal's grains, and r²SCAN relaxed the 18 Å between them again, in a slab with about 7 Å or more of each.", "tests": "On 15 ordered grain boundaries in 11 conductors, 25 Å of each crystal in the slab changed the resistance by at most 0.5%. Relaxing a region about 10 Å thicker around each of those boundaries changed its resistance by at most 2%. As a second code, SIESTA with TBtrans repeated 200 of our smaller ordered boundaries in PBEsol, on the same structures and by the same formula. Of those, 95 had a guest, and 183 were drawn at random. It gave no result on 2 more. Our DFT code's whole resistance differed from SIESTA's by a median 1.3%, and by at most 20%.", "lab_check": "This method missed its lab check. As a share of what measured polycrystals show for each boundary crossed, which is itself uncertain by up to twofold, the median resistance of clean coincidence boundaries was about 90% in Al, 20% in Cu and 20% in Ni. Against less certain measurements it was about 50% in Au and 80% in Mo. Aluminium's coherent twin resisted 9 times as much as in its one measurement, in each of two programs. Earlier studies by this method missed too, as real boundaries in bulk metals resisted more than the calculated ones.", "doubts": ["Some of these results are doubtful; see the notes after them."], "results": {"r²SCAN": {"specific_resistance_fOhm_m2": 0.443, "conductance_per_fOhm_m2": 1.142, "perfect_crystal's_ballistic_conductance_per_fOhm_m2": 2.31, "percent_of_channels_reflected": 50.6, "program's_estimate_of_the_k_sum's_error_in_the_conductance_percent": 0.9}, "PBEsol": {"specific_resistance_fOhm_m2": 0.446, "conductance_per_fOhm_m2": 1.134, "perfect_crystal's_ballistic_conductance_per_fOhm_m2": 2.3, "percent_of_channels_reflected": 50.6, "program's_estimate_of_the_k_sum's_error_in_the_conductance_percent": 0.9}, "LAK": {"specific_resistance_fOhm_m2": 0.437, "conductance_per_fOhm_m2": 1.154, "perfect_crystal's_ballistic_conductance_per_fOhm_m2": 2.33, "percent_of_channels_reflected": 50.4, "program's_estimate_of_the_k_sum's_error_in_the_conductance_percent": 0.9}}, "range_across_methods_as_percent_of_their_mean": 2.1, "resistivity_that_one_such_boundary_across_a_line_every_10_nm_would_add_uOhm_cm": {"r²SCAN": 4.43, "PBEsol": 4.46, "LAK": 4.37}, "copper_calculated_likewise": {"boundary": "Σ39 (752)[-111] symmetric tilt boundary", "specific_resistance_fOhm_m2": {"r²SCAN": 0.147, "PBEsol": 0.145, "LAK": 0.151}, "this_boundary's_over_that": {"r²SCAN": 3.0, "PBEsol": 3.1, "LAK": 2.9}}, "the_boundary": {"about": "In r²SCAN, for the clean boundary in the periodic bicrystal. A bond joins atoms within 3.24 Å. An atom is disturbed if its neighbours lie, as a root mean square, over a tenth of the shortest bond from their places in either grain.", "lattice_constants_A": [3.801, 3.801, 3.801], "energy_J_m2": 1.557, "excess_volume_A3_per_A2": 0.28, "repeat's_area_A2": 63.8, "the_boundary's_plane_is": "a glide plane", "disturbed_atoms_per_nm2": 37.6, "net_bonds_missing_per_nm2": 21.9, "shortest_distances_A": {"bicrystal": {"Rh–Rh": 2.46}, "bulk": {"Rh–Rh": 2.69}}}, "its_electrons": {"method": "r²SCAN", "percent_reflected_at_0.15_eV_below_the_Fermi_level_at_it_and_0.15_eV_above": [51, 51, 50], "least_and_most_Bader_charge_e": {"between_the_crystals": {"Rh": [-0.02, 0.01]}, "in_the_lower_crystal": {"Rh": 0.0}}}, "structure": {"repeat_in_the_plane_A": [[6.5829, 0.0, 0.0], [0.0, 9.6897, 0.0]], "lower_crystal": {"fills_the_heights_below_A": 3.153, "vectors_A": [[6.5829, 0.0, 0.0], [0.0, 9.6897, 0.0], [2.1943, -4.0995, 0.2152]], "atoms_A": [["Rh", 0.549, 2.05, 6.058]]}, "atoms_between_A": [["Rh", 4.937, 6.901, 3.252], ["Rh", 0.544, 2.799, 3.472], ["Rh", 2.737, 8.39, 3.68], ["Rh", 4.931, 4.285, 3.913], ["Rh", 0.544, 0.188, 4.124], ["Rh", 2.74, 5.783, 4.328], ["Rh", 4.931, 1.68, 4.565], ["Rh", 0.544, 7.268, 4.773], ["Rh", 2.734, 3.173, 4.99], ["Rh", 4.935, 8.763, 5.202], ["Rh", 0.546, 4.663, 5.409], ["Rh", 2.737, 0.563, 5.624], ["Rh", 4.934, 6.156, 5.824], ["Rh", 0.54, 2.047, 6.051], ["Rh", 2.746, 7.647, 6.264], ["Rh", 4.934, 3.552, 6.496], ["Rh", 0.548, 9.138, 6.703], ["Rh", 2.739, 5.055, 6.898], ["Rh", 4.928, 0.934, 7.139], ["Rh", 0.548, 6.527, 7.342], ["Rh", 2.732, 2.418, 7.555], ["Rh", 4.941, 8.011, 7.784], ["Rh", 0.536, 3.91, 7.987], ["Rh", 2.738, 9.489, 8.21], ["Rh", 4.939, 5.419, 8.413], ["Rh", 0.539, 1.288, 8.647], ["Rh", 2.762, 6.92, 8.869], ["Rh", 4.939, 2.794, 9.094], ["Rh", 0.564, 8.388, 9.296], ["Rh", 2.751, 4.311, 9.424], ["Rh", 4.934, 0.17, 9.702], ["Rh", 0.546, 5.78, 9.92], ["Rh", 2.72, 1.637, 10.135], ["Rh", 4.968, 7.298, 10.411], ["Rh", 0.602, 3.143, 10.531], ["Rh", 2.781, 8.82, 10.88], ["Rh", 4.946, 4.753, 10.967], ["Rh", 0.436, 0.431, 11.303], ["Rh", 2.66, 6.047, 11.445], ["Rh", 4.829, 1.82, 11.657], ["Rh", 0.619, 7.645, 11.778], ["Rh", 2.85, 3.575, 11.846], ["Rh", 6.141, 3.575, 12.816], ["Rh", 3.91, 7.645, 12.884], ["Rh", 1.538, 1.82, 13.005], ["Rh", 5.952, 6.047, 13.217], ["Rh", 3.728, 0.431, 13.359], ["Rh", 1.655, 4.753, 13.695], ["Rh", 6.073, 8.82, 13.782], ["Rh", 3.893, 3.143, 14.131], ["Rh", 1.676, 7.298, 14.251], ["Rh", 6.012, 1.637, 14.528], ["Rh", 3.838, 5.78, 14.742], ["Rh", 1.643, 0.17, 14.96], ["Rh", 6.043, 4.311, 15.238], ["Rh", 3.856, 8.388, 15.366], ["Rh", 1.647, 2.794, 15.568], ["Rh", 6.053, 6.92, 15.794], ["Rh", 3.83, 1.288, 16.015], ["Rh", 1.648, 5.419, 16.249], ["Rh", 6.029, 9.489, 16.452], ["Rh", 3.828, 3.91, 16.675], ["Rh", 1.65, 8.011, 16.878], ["Rh", 6.024, 2.418, 17.107], ["Rh", 3.84, 6.527, 17.32], ["Rh", 1.636, 0.934, 17.523], ["Rh", 6.031, 5.055, 17.765], ["Rh", 3.839, 9.138, 17.959], ["Rh", 1.642, 3.552, 18.166], ["Rh", 6.038, 7.647, 18.399], ["Rh", 3.831, 2.047, 18.611], ["Rh", 1.642, 6.156, 18.839], ["Rh", 6.028, 0.563, 19.038], ["Rh", 3.837, 4.663, 19.253], ["Rh", 1.643, 8.763, 19.46], ["Rh", 6.025, 3.173, 19.673], ["Rh", 3.836, 7.268, 19.889], ["Rh", 1.64, 1.68, 20.097], ["Rh", 6.031, 5.783, 20.334], ["Rh", 3.835, 0.188, 20.539], ["Rh", 1.639, 4.285, 20.749], ["Rh", 6.029, 8.39, 20.982], ["Rh", 3.836, 2.799, 21.19], ["Rh", 1.646, 6.901, 21.41]], "upper_crystal": {"fills_the_heights_above_A": 21.509, "vectors_A": [[-6.5829, 0.0, 0.0], [0.0, -9.6897, 0.0], [-2.1943, 4.0995, 0.2152]], "atoms_A": [["Rh", 6.034, 7.64, 18.389]]}}, "notes_on_the_results": {"doubts": ["In the transmission's longer slab r²SCAN leaves a force of 0.11 eV/Å on a relaxed atom."]}, "run_times": ["r²SCAN relaxation between two leads, in our DFT code (150 atoms): 20 s on one H200.", "r²SCAN transmission in our DFT code (224 atoms): 543 s on one H200.", "PBEsol transmission in our DFT code (224 atoms): 423 s on one H200.", "LAK transmission in our DFT code (224 atoms): 663 s on one H200."]}